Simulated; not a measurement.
{"formula": "Mg4NiIn", "space_group": "Immm", "property": "relaxed structure and formation energy", "method": {"name": "r²SCAN", "program": "dft", "known_error": "On alloys and other crystals with few anions or none in our tests, it missed measured formation enthalpies by 0.05 eV per atom and volumes by 1.5% on average. Its competing phases and elements may have used any of our builds. Put on one zero, their energies agreed within 0.13 meV per atom in nine of ten, but about one magnetic run in fifty ended in another state."}, "notes": ["A learned potential took the relaxation's first steps, and DFT finished it. No distortion of lower symmetry was looked for, except any that an order of spins or orbitals brings, so the crystal may be unstable against one.", "The hull is built from a list of measured and predicted phases of these elements, in the same method. Most of those were relaxed by a learned potential and then loosely by DFT, which in a few left the potential's cell as it was.", "In our tests the cohesive energies of 22 transition metals missed by 0.4 eV per atom on average, and a compound carries its elements' errors in proportion.", "The states at the Fermi level are averaged over about 0.1 eV.", "A label such as Mg1 counts that element's sites, in the structure's order.", "The formation energy is relative to hcp Mg, ferromagnetic fcc Ni and tetragonal In.", "Our list of phases has no other structure of this formula, so none was compared."], "structure": {"cell": {"a": 5.093, "b": 7.013, "c": 13.54}, "sites": [["Mg", "4g", 0, 0.2921, 0], ["Mg", "4i", 0, 0, 0.1686], ["Mg", "8l", 0, 0.252, 0.3742], ["Ni", "4e", 0.278, 0, 0], ["In", "4j", 0.5, 0, 0.3107]], "relaxed_in": "r²SCAN", "before_relaxation": {"source": "a calculated one from the Alexandria database", "space_group": "Immm", "cell": {"a": 5.175, "b": 7.017, "c": 13.649}, "sites": [["Mg", "4g", 0, 0.2946, 0], ["Mg", "4i", 0, 0, 0.1689], ["Mg", "8l", 0, 0.2493, 0.3771], ["Ni", "4e", 0.2754, 0, 0], ["In", "4j", 0.5, 0, 0.3082]]}}, "values": {"formation_energy_eV_per_atom": -0.133, "energy_above_hull_meV_per_atom": 0, "cohesive_energy_eV_per_atom": 2.45, "band_gap_eV": 0.0, "states_at_fermi_level_per_eV_per_atom": 0.29, "unenhanced_sommerfeld_coefficient_mJ_per_K2_per_mol_of_atoms": 0.68, "density_g_per_cm3": 3.72, "volume_Å3_per_atom": 20.15, "magnetic_order": "none", "dimensions_of_bonding": 3, "is_polar": false, "nearest_neighbours_Å": {"Ni–Ni": 2.26, "Mg–Ni": 2.49, "Mg–In": 2.95}, "neighbours": {"Mg1": "2 Ni at 2.49 Å (69° apart), 7 Mg (1 at 2.92, 2 at 3.07 and 4 at 3.08 Å) and 2 In at 2.95 Å", "Mg2": "2 Ni at 2.69 Å (64° apart), 8 Mg (2 at 3.07, 4 at 3.14 and 2 at 3.30 Å) and 4 In (2 at 3.19 and 2 at 3.52 Å)", "Mg3": "2 Ni at 2.68 Å (50° apart), 3 In (1 at 3.05 and 2 at 3.22 Å) and 8 Mg at 3.08 to 3.53 Å", "Ni": "2 Ni at 2.26 and 2.83 Å and 8 Mg (2 at 2.49, 4 at 2.68 and 2 at 2.69 Å)", "In": "12 Mg at 2.95 to 3.52 Å [anticuboctahedron]"}, "lowest_mixture_of_other_formulas": [{"formula": "Mg3In", "space_group": "Pm-3m", "share_of_atoms": 0.5, "formation_energy_eV_per_atom": -0.111, "structure_is_from": "the Materials Project"}, {"formula": "Mg2Ni", "space_group": "P6_222", "share_of_atoms": 0.375, "formation_energy_eV_per_atom": -0.123, "structure_is_from": "the Materials Project"}, {"formula": "MgNiIn", "space_group": "Fddd", "share_of_atoms": 0.125, "formation_energy_eV_per_atom": -0.218, "structure_is_from": "Alexandria"}], "energy_above_that_mixture_meV_per_atom": -4}, "notes_on_the_results": {"notes": ["The relaxed crystal is itself among the listed phases, one from Alexandria.", "No lower state came from starting with parallel or opposed spins.", "Its electrons could fill whole bands, but these overlap the next by at least 0.95 eV."]}, "run_times": {"relaxation_and_ground_state": ["The learned potential PET-OMat, first guess at the structure, which DFT may not use (12 atoms): 8 s on 4 vCPUs (AMD EPYC).", "r²SCAN single point, 9 runs (12 atoms): from 7 s (240 k-points, light settings) to 16 s (135 k-points, spin-polarised, light settings) on 4 vCPUs (AMD EPYC), summing to 1.7 min.", "r²SCAN single point, 5 runs: from 9 s (12 atoms, 432 k-points) to 21 s (24 atoms, 120 k-points, spin-polarised, light settings) on 16 vCPUs (AMD EPYC), summing to 80 s.", "r²SCAN relaxation, 2 runs (12 atoms, 4 steps): 9 s (160 k-points) and 13 s (432 k-points) on 16 vCPUs (AMD EPYC).", "r²SCAN single point with band energies (12 atoms, 192 k-points, bands at 162 k-points): 12 s on 16 vCPUs (AMD EPYC).", "Together these used 38 vCPU-minutes."]}}